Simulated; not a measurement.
{"material": "amorphous SiO₂/largely crystalline HfO₂ with an oxide layer of 75% Ti and 25% Te", "family": "dipole layers between amorphous silica and largely crystalline hafnia", "design": {"dopant": "Ti", "codopant": "Te", "share": 25}, "added_cations_1e14_per_cm2": {"Te": 1.81, "Ti": 5.44}, "method": "Learned potentials made this structure. NEP89 quenched the two films, and PET-MAD relaxed them, and then, with every mass set to 25 u, melted the middle of the stack at 5000 K, held it at 3200 K for 4.5 ps, cooled it to 1400 K in 9 ps and then to 100 K, and relaxed it. r²SCAN at 500 eV (PAW, Γ point, dipole correction) then relaxed it for up to 12 steps, towards 0.12 eV/Å. Atoms tagged 0 stayed where the potentials put them, and those tagged 2 moved as one body. The undoped stacks' and crystalline oxides' values were calculated beforehand in the DFT code, with the same PAW files. A threshold shift is the vacuum step of a blank, which is the same stack with a layer of HfO₂, less this stack's.", "check_against_measurements": "This method missed its check: for six elements, differences between mean shifts were 0.32 V off, where 0.25 was allowed and predicting no change gives 0.44. That supports a large change's direction, and not its size. The other quantities are unchecked. No measured shift was compared for Te. Measured with Ti alone, in other stacks: about +0.25 V for 1 nm of its oxide (Maeng et al., Applied Physics Letters 96, 082905, 2010).", "limits": "There is no silicon channel, gate metal or fixed charge, and the layer was put at the interface by hand. The potentials have no explicit long-range electrostatics. PET-MAD's energies favour large dipoles more than r²SCAN's do, so it probably exaggerates differences between layers. The slab's free faces can set its gap. The melt's height is fixed by an assumed volume for each oxide, which the added thickness mostly repeats.", "note": "This is one small glass. Its step scatters from glass to glass by 0.6 to 1.2 V, depending on the layer, so only the mean of many is a prediction. A state's shares are as the DFT code divides it among the atoms, and another division would give other shares.", "zero_of_the_shifts": "The blank only adds HfO₂ to HfO₂, which should shift nothing, yet its vacuum step lies 0.26 ± 0.05 V from that of the stack with no layer, for an unknown cause. So the zero of these shifts is unsure by about that much, and those from the blank were mostly more negative than the measured ones.", "threshold_shift_of_all_cells_V": {"mean": -0.373, "standard_error": 0.063, "cells": 126, "mean_from_the_stack_with_no_layer": -0.104}, "left_out_of_the_mean_because": "the gap was under 0.2 eV", "r2SCAN": {"vacuum_step_hafnia_less_silica_eV": -2.721, "slab_gap_eV": 0.036, "highest_filled_state_shares": {"O": 0.95, "Si": 0.05, "Hf": 0.0, "Ti": 0.0, "Te": 0.0}, "lowest_empty_state_shares": {"O": 0.23, "Si": 0.0, "Hf": 0.03, "Ti": 0.71, "Te": 0.03}, "threshold_shift_V": 1.954, "largest_force_left_eV_per_angstrom": 0.101, "dopants": {"Te": {"effective_coordination_number": 3.37, "oxygen_bond_angstrom": 1.935, "share_of_its_oxygens_on_Si": 0.57, "share_of_its_oxygens_on_Hf": 0.14}, "Ti": {"effective_coordination_number": 4.31, "oxygen_bond_angstrom": 1.859, "share_of_its_oxygens_on_Si": 0.42, "share_of_its_oxygens_on_Hf": 0.5}}, "Si_O_Si_bridges": 37, "oxygens_on_one_Si": 22, "O_O_bonds": 0}, "structure_from_the_learned_potentials": {"cell_angstrom": [10.5, 10.5, 29.0], "elements": "O Si Si O O Si Si O O Si O O O O O O Si Si O O O O O Si O O O O O Si O O Si Si Si O O O O O Si O Si O O Si O Si O O O O O O Si Si Si O Si O Si O O O O O Si Si Si O O O O O Hf O O O O O Hf O Hf O Hf O O O O Hf O O O O O Hf O Hf Hf O Hf O O Hf Hf O O O O Hf O O Hf O O Hf Hf O Hf Hf O Hf Hf O O O Hf O O O O Hf O Hf O O Hf Hf O O O O O O O O Ti O O O O Ti O O Te Ti O Ti Ti Te O O O O O O O Ti", "tags": "100010010110110111110011000011111010011100101100100110011100101100100111222212212121221211222221122221211212112212211212111111212112211222111111111111111111111111111111", "positions_angstrom": [[8.796, 2.2, 13.252], [0.858, 0.258, 6.473], [0.683, 7.931, 6.125], [0.767, 7.976, 7.755], [1.75, 0.375, 15.924], [5.648, 7.048, 6.38], [1.409, 3.101, 6.538], [4.29, 5.128, 12.899], [6.904, 7.275, 5.327], [0.855, 7.31, 13.622], [0.737, 1.939, 12.38], [8.52, 2.298, 8.001], [0.405, 2.717, 14.801], [7.284, 0.065, 14.303], [2.857, 6.079, 7.845], [2.479, 0.099, 12.335], [6.651, 3.137, 16.5], [4.664, 3.584, 12.492], [1.881, 6.087, 13.199], [2.2, 9.03, 9.881], [10.346, 3.455, 6.28], [1.143, 9.414, 5.591], [9.849, 6.698, 13.853], [0.255, 7.594, 10.773], [4.306, 6.373, 5.724], [8.108, 4.556, 6.779], [7.948, 8.412, 7.412], [8.141, 2.042, 5.527], [6.089, 1.512, 9.919], [5.666, 3.034, 9.578], [1.088, 6.583, 9.837], [2.562, 4.436, 9.96], [3.324, 6.333, 12.43], [8.178, 8.204, 5.791], [6.043, 0.031, 10.491], [1.36, 10.481, 7.996], [1.685, 6.778, 5.597], [3.34, 2.653, 12.683], [6.442, 9.448, 9.395], [5.867, 2.896, 13.355], [8.206, 0.493, 6.081], [6.148, 6.028, 7.528], [10.305, 1.704, 13.692], [6.993, 0.261, 7.176], [4.03, 9.838, 15.23], [2.269, 1.669, 11.951], [1.627, 2.932, 8.125], [8.802, 3.104, 6.604], [10.204, 8.886, 9.922], [5.395, 8.51, 7.109], [6.852, 3.969, 9.03], [9.604, 6.635, 11.287], [3.66, 7.876, 12.928], [9.749, 0.4, 6.595], [2.838, 5.842, 6.251], [2.764, 2.994, 9.246], [8.057, 6.434, 10.919], [5.18, 3.688, 10.983], [6.639, 9.308, 7.844], [1.596, 1.596, 5.905], [3.228, 0.088, 16.448], [2.412, 4.269, 5.965], [7.316, 7.833, 11.229], [4.631, 9.984, 11.052], [9.667, 7.594, 5.602], [8.064, 9.692, 5.086], [2.529, 5.971, 9.478], [0.899, 9.18, 8.846], [7.376, 5.182, 8.096], [8.035, 6.052, 9.347], [10.155, 0.208, 14.28], [2.478, 1.854, 10.358], [4.602, 6.576, 22.102], [4.272, 8.326, 23.913], [3.123, 10.076, 23.488], [7.08, 4.826, 23.867], [8.448, 1.141, 19.766], [9.525, 8.329, 23.911], [7.123, 10.08, 21.908], [2.58, 4.424, 16.126], [0.459, 1.326, 22.381], [10.309, 4.699, 16.637], [5.716, 4.826, 22.389], [8.647, 8.588, 16.285], [3.126, 3.076, 23.485], [1.828, 4.832, 23.864], [3.176, 1.166, 19.735], [7.129, 6.57, 21.906], [4.293, 2.94, 8.677], [1.88, 9.984, 19.674], [4.599, 3.076, 22.094], [4.598, 10.079, 22.103], [9.85, 6.58, 22.098], [1.827, 1.326, 23.854], [9.524, 4.832, 23.914], [4.742, 1.908, 18.716], [6.035, 6.88, 17.979], [8.379, 6.577, 23.491], [5.714, 1.328, 22.392], [9.522, 1.322, 23.909], [8.378, 3.077, 23.496], [3.987, 1.402, 16.958], [1.874, 3.08, 21.901], [2.026, 2.964, 19.762], [7.642, 3.329, 19.894], [7.129, 3.077, 21.909], [7.838, 3.38, 15.406], [9.85, 3.08, 22.105], [0.682, 1.323, 20.214], [0.115, 9.745, 15.971], [9.844, 10.076, 22.092], [7.083, 8.326, 23.859], [9.952, 1.36, 18.481], [1.874, 10.074, 21.9], [1.878, 6.576, 21.901], [7.269, 10.008, 19.87], [7.296, 6.596, 19.712], [4.268, 1.331, 23.913], [4.621, 8.294, 18.6], [3.126, 6.575, 23.489], [3.451, 6.537, 18.47], [7.202, 10.224, 16.337], [4.051, 5.369, 16.929], [8.983, 0.585, 16.836], [9.266, 3.279, 18.604], [6.142, 8.472, 16.017], [0.465, 4.83, 22.386], [3.716, 3.614, 18.851], [1.831, 8.328, 23.858], [0.532, 10.103, 18.115], [0.721, 8.379, 20.314], [8.377, 10.076, 23.49], [7.08, 1.331, 23.868], [1.848, 6.77, 19.788], [5.832, 8.318, 20.244], [4.27, 4.822, 23.908], [0.463, 8.33, 22.383], [5.712, 8.328, 22.389], [3.398, 6.635, 10.782], [1.064, 4.773, 20.101], [6.197, 4.792, 20.217], [8.286, 8.38, 19.581], [4.117, 6.846, 15.597], [6.08, 8.341, 13.407], [0.939, 8.161, 12.169], [3.195, 8.448, 20.012], [4.719, 8.273, 14.693], [5.554, 4.272, 16.325], [0.519, 6.585, 18.355], [6.647, 2.87, 18.12], [1.145, 2.578, 17.928], [1.055, 3.513, 16.283], [8.342, 6.141, 17.816], [6.366, 1.61, 15.93], [7.678, 9.038, 12.783], [7.49, 7.164, 16.514], [5.934, 1.375, 20.278], [7.218, 1.974, 14.136], [3.097, 9.172, 11.464], [8.699, 5.155, 13.857], [7.119, 0.026, 11.728], [7.533, 6.154, 14.957], [8.721, 5.133, 20.06], [3.22, 9.577, 17.765], [6.119, 10.086, 18.148], [7.671, 5.396, 12.197], [1.033, 8.245, 14.909], [9.87, 5.216, 18.42]]}, "structure_after_r2SCAN": {"cell_angstrom": [10.5, 10.5, 29.0], "elements": "O Si Si O O Si Si O O Si O O O O O O Si Si O O O O O Si O O O O O Si O O Si Si Si O O O O O Si O Si O O Si O Si O O O O O O Si Si Si O Si O Si O O O O O Si Si Si O O O O O Hf O O O O O Hf O Hf O Hf O O O O Hf O O O O O Hf O Hf Hf O Hf O O Hf Hf O O O O Hf O O Hf O O Hf Hf O Hf Hf O Hf Hf O O O Hf O O O O Hf O Hf O O Hf Hf O O O O O O O O Ti O O O O Ti O O Te Ti O Ti Ti Te O O O O O O O Ti", "tags": "100010010110110111110011000011111010011100101100100110011100101100100111222212212121221211222221122221211212112212211212111111212112211222111111111111111111111111111111", "positions_angstrom": [[8.844, 2.218, 12.966], [0.858, 0.258, 6.473], [0.683, 7.931, 6.125], [0.767, 7.976, 7.755], [1.87, 0.507, 15.628], [5.648, 7.048, 6.38], [1.409, 3.101, 6.538], [4.345, 5.129, 12.855], [6.904, 7.275, 5.327], [0.948, 7.35, 13.589], [0.782, 1.998, 12.152], [8.52, 2.298, 8.001], [0.395, 2.77, 14.576], [7.38, 0.11, 14.132], [2.857, 6.079, 7.845], [2.463, 0.112, 12.298], [6.785, 3.29, 16.186], [4.655, 3.592, 12.39], [1.964, 6.115, 13.196], [2.213, 9.013, 9.863], [10.346, 3.455, 6.28], [1.143, 9.414, 5.591], [9.932, 6.81, 13.838], [0.297, 7.579, 10.753], [4.306, 6.373, 5.724], [8.108, 4.556, 6.779], [7.948, 8.412, 7.412], [8.141, 2.042, 5.527], [6.034, 1.516, 9.882], [5.655, 3.034, 9.495], [1.1, 6.543, 9.829], [2.588, 4.408, 9.941], [3.392, 6.343, 12.395], [8.178, 8.204, 5.791], [6.02, 0.04, 10.449], [1.36, 10.481, 7.996], [1.685, 6.778, 5.597], [3.338, 2.667, 12.638], [6.403, 9.424, 9.389], [5.884, 2.876, 13.178], [8.206, 0.493, 6.081], [6.148, 6.028, 7.528], [10.344, 1.751, 13.444], [6.993, 0.261, 7.176], [4.16, 9.962, 14.907], [2.327, 1.67, 11.843], [1.627, 2.932, 8.125], [8.802, 3.104, 6.604], [10.219, 8.875, 9.932], [5.395, 8.51, 7.109], [6.852, 3.969, 9.03], [9.633, 6.656, 11.302], [3.78, 7.882, 12.868], [9.749, 0.4, 6.595], [2.838, 5.842, 6.251], [2.814, 2.991, 9.18], [8.097, 6.408, 10.888], [5.1, 3.707, 10.868], [6.639, 9.308, 7.844], [1.596, 1.596, 5.905], [3.362, 0.221, 16.116], [2.412, 4.269, 5.965], [7.342, 7.815, 11.18], [4.637, 9.997, 11.07], [9.667, 7.594, 5.602], [8.064, 9.692, 5.086], [2.543, 5.94, 9.465], [0.899, 9.18, 8.846], [7.376, 5.182, 8.096], [8.084, 6.04, 9.325], [10.227, 0.258, 14.054], [2.646, 1.808, 10.271], [4.87, 6.793, 21.81], [4.54, 8.542, 23.621], [3.391, 10.293, 23.195], [7.349, 5.043, 23.574], [8.682, 1.342, 19.536], [9.793, 8.546, 23.618], [7.392, 10.296, 21.615], [2.689, 4.544, 15.805], [0.728, 1.543, 22.088], [10.446, 4.852, 16.307], [5.984, 5.042, 22.096], [8.72, 8.744, 15.969], [3.394, 3.293, 23.192], [2.097, 5.048, 23.571], [3.429, 1.366, 19.436], [7.397, 6.787, 21.613], [4.316, 2.969, 8.547], [2.13, 10.173, 19.365], [4.868, 3.293, 21.802], [4.866, 10.296, 21.81], [10.119, 6.797, 21.805], [2.095, 1.543, 23.561], [9.792, 5.048, 23.621], [4.995, 1.96, 18.351], [6.249, 6.921, 17.794], [8.648, 6.793, 23.198], [5.982, 1.545, 22.1], [9.79, 1.539, 23.616], [8.646, 3.294, 23.203], [4.102, 1.549, 16.624], [2.142, 3.297, 21.608], [2.277, 3.156, 19.44], [7.83, 3.515, 19.593], [7.398, 3.294, 21.617], [7.954, 3.488, 15.066], [10.118, 3.297, 21.813], [0.936, 1.542, 19.924], [0.246, 9.865, 15.766], [10.112, 10.293, 21.8], [7.351, 8.543, 23.567], [10.15, 1.55, 18.222], [2.142, 10.29, 21.608], [2.146, 6.793, 21.608], [7.46, 10.236, 19.584], [7.551, 6.805, 19.436], [4.537, 1.548, 23.621], [4.834, 8.395, 18.241], [3.394, 6.792, 23.196], [3.666, 6.654, 18.25], [7.351, 10.361, 16.136], [4.148, 5.327, 16.775], [9.132, 0.723, 16.65], [9.454, 3.461, 18.318], [6.141, 8.67, 16.089], [0.733, 5.047, 22.094], [3.949, 3.763, 18.427], [2.099, 8.545, 23.565], [0.744, 10.3, 17.86], [0.957, 8.587, 20.017], [8.646, 10.292, 23.197], [7.348, 1.547, 23.576], [2.064, 6.964, 19.493], [6.054, 8.529, 19.924], [4.539, 5.039, 23.616], [0.732, 8.547, 22.09], [5.98, 8.544, 22.096], [3.416, 6.622, 10.752], [1.338, 4.96, 19.826], [6.434, 5.006, 19.95], [8.479, 8.637, 19.191], [4.275, 6.945, 15.557], [6.32, 8.287, 13.464], [1.036, 8.16, 12.119], [3.432, 8.638, 19.682], [4.835, 8.326, 14.578], [5.646, 4.367, 15.974], [0.756, 6.736, 18.044], [6.839, 3.094, 17.811], [1.332, 2.78, 17.643], [1.167, 3.633, 15.966], [8.577, 6.362, 17.544], [6.521, 1.736, 15.705], [7.799, 9.049, 12.637], [7.579, 7.295, 16.287], [6.183, 1.662, 20.003], [7.29, 1.993, 13.854], [3.095, 9.181, 11.446], [8.857, 5.198, 13.751], [7.132, 0.018, 11.649], [7.647, 6.167, 14.832], [8.964, 5.329, 19.764], [3.406, 9.715, 17.443], [6.234, 10.5, 17.944], [7.721, 5.375, 12.154], [1.191, 8.326, 14.834], [10.062, 5.397, 18.104]]}, "run_times": ["melt and quench of 2 cells with the learned potential PET-MAD, 64 runs (168 atoms): 2,744 to 5,994 s each on 4 vCPUs (AMD EPYC, Intel Xeon).", "r²SCAN relaxation, 128 runs (168 atoms): 97 to 1,153 s each on 16 vCPUs (AMD EPYC, Intel Xeon).", "HSE06 single point, 4 runs (168 atoms): 422 to 689 s each on 16 vCPUs (AMD EPYC, Intel Xeon)."]}